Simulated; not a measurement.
{"formula": "Y4CoRh3", "space_group": "P4/mmm", "property": "relaxed structure and formation energy", "method": {"name": "r²SCAN", "program": "dft", "known_error": "On magnetic metals in our tests, it missed measured formation enthalpies by 0.08 eV per atom and volumes by 2% on average. Its competing phases and elements may have used any of our builds. Put on one zero, their energies agreed within 0.13 meV per atom in nine of ten, but about one magnetic run in fifty ended in another state."}, "notes": ["A learned potential took the relaxation's first steps, and DFT finished it. No distortion of lower symmetry was looked for, except any that an order of spins or orbitals brings, so the crystal may be unstable against one.", "The hull is built from a list of measured and predicted phases of these elements, in the same method. Most of those were relaxed by a learned potential and then loosely by DFT, which in a few left the potential's cell as it was.", "In our tests the cohesive energies of 22 transition metals missed by 0.4 eV per atom on average, and a compound carries its elements' errors in proportion.", "The states at the Fermi level are averaged over about 0.1 eV.", "A label such as Y1 counts that element's sites, in the structure's order.", "The formation energy is relative to hcp Y (ferromagnetic in r²SCAN, unlike the real metal; the moments lower that metal by about 40 meV per Y atom), ferromagnetic fcc Co (lower in r²SCAN than its usual form) and fcc Rh.", "Our list of phases has no other structure of this formula, so none was compared.", "r²SCAN puts the magnetic metals Cr, Fe and Co too low in energy beside many of their compounds, so one that has been made can seem unstable, most of all where that element is among its competing phases. In our tests, the formation energies of CoSb, Co₂P, Zr₂Co, HfCo₂, FeGe, FeSi and Cr₃Si lay about 0.1 to 0.2 eV per atom above measured ones, but those of Pt's alloys with Cr or Fe (CrPt₃, FePt, FePt₃ and Fe₃Pt) lay about as far below.", "r²SCAN can give a metal moments that are too large, or that the real one lacks, and can choose the wrong order."], "structure": {"cell": {"a": 3.409, "c": 13.671}, "sites": [["Y", "2g", 0, 0, 0.1236], ["Y", "2g", 0, 0, 0.3742], ["Co", "1c", 0.5, 0.5, 0], ["Rh", "1d", 0.5, 0.5, 0.5], ["Rh", "2h", 0.5, 0.5, 0.25]], "relaxed_in": "r²SCAN", "before_relaxation": {"source": "a calculated one from the Alexandria database", "space_group": "P4/mmm", "cell": {"a": 3.404, "c": 13.825}, "sites": [["Y", "2g", 0, 0, 0.1211], ["Y", "2g", 0, 0, 0.3738], ["Co", "1c", 0.5, 0.5, 0], ["Rh", "1d", 0.5, 0.5, 0.5], ["Rh", "2h", 0.5, 0.5, 0.2488]]}}, "values": {"formation_energy_eV_per_atom": -0.683, "energy_above_hull_meV_per_atom": 22, "cohesive_energy_eV_per_atom": 5.37, "band_gap_eV": 0.0, "states_at_fermi_level_per_eV_per_atom": 0.36, "unenhanced_sommerfeld_coefficient_mJ_per_K2_per_mol_of_atoms": 0.84, "density_g_per_cm3": 7.56, "volume_Å3_per_atom": 19.86, "magnetic_order": "ferromagnetic", "kind_of_order_is_decided_in_this_method": true, "net_moment_μB_per_formula_unit": 0.55, "dimensions_of_bonding": 3, "is_polar": false, "nearest_neighbours_Å": {"Y–Co": 2.94, "Y–Rh": 2.95}, "neighbours": {"Y1": "4 Co at 2.94 Å, 4 Rh at 2.97 Å and 6 Y (1 at 3.38, 4 at 3.41 and 1 at 3.43 Å)", "Y2": "8 Rh (4 at 2.95 and 4 at 2.96 Å) and 6 Y (4 at 3.41, 1 at 3.43 and 1 at 3.44 Å)", "Co": "8 Y at 2.94 Å, 4 Co at 3.41 Å and 2 Rh at 3.42 Å", "Rh1": "8 Y at 2.96 Å and 6 Rh (4 at 3.41 and 2 at 3.42 Å)", "Rh2": "8 Y (4 at 2.95 and 4 at 2.97 Å), 5 Rh (4 at 3.41 and 1 at 3.42 Å) and 1 Co at 3.42 Å"}, "lowest_mixture_of_other_formulas": [{"formula": "YRh", "space_group": "Pm-3m", "share_of_atoms": 0.516, "formation_energy_eV_per_atom": -0.874, "structure_is_from": "the Materials Project"}, {"formula": "Y5Rh3", "space_group": "P4/ncc", "share_of_atoms": 0.312, "formation_energy_eV_per_atom": -0.737, "structure_is_by_analogy": true}, {"formula": "Y3Co8", "space_group": "Im-3m", "share_of_atoms": 0.172, "formation_energy_eV_per_atom": -0.14, "structure_is_by_analogy": true}], "energy_above_that_mixture_meV_per_atom": 22}, "run_times": {"relaxation_and_ground_state": ["The learned potential PET-OMat, first guess at the structure, which DFT may not use (8 atoms): 9 s on 4 vCPUs (Intel Xeon).", "r²SCAN single point, 9 runs: from 9 s (8 atoms, 200 k-points, light settings) to 39 s (8 atoms, 600 k-points, spin-polarised) on 4 vCPUs (AMD EPYC), summing to 3.4 min.", "r²SCAN single point, 7 runs (spin-polarised): from 18 s (16 atoms, 128 k-points, light settings) to 89 s (32 atoms, 200 k-points) on 16 vCPUs (AMD EPYC), summing to 4.1 min.", "r²SCAN relaxation, 2 runs (spin-polarised): 14 s (8 atoms, 256 k-points, 5 steps) and 35 s (16 atoms, 128 k-points, 8 steps) on 16 vCPUs (AMD EPYC).", "r²SCAN single point with band energies (8 atoms, 800 k-points, bands at 162 k-points, spin-polarised): 23 s on 16 vCPUs (AMD EPYC).", "Together these used 99 vCPU-minutes."]}}